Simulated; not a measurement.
{"material": "amorphous Ga₀.₉Sr₀.₁O₁.₄₅ on GaN", "family": "amorphous insulators on GaN and silicon carbide", "design": {"channel": "GaN", "host": "Ga", "guest": "Sr", "share": 0.1, "nitrogen": 0}, "what": "one periodic stack of amorphous Ga₀.₉Sr₀.₁O₁.₄₅ and GaN(0001), with two interfaces", "formula": "Ga166Sr5H18N120O83", "method": "Quenched from the melt with the learned potential PET-MAD, and partly relaxed in r²SCAN with the channel's inner planes held. The barriers use this stack's line-up, HSE06 edges for the channel, and dielectric-dependent PBE0 edges for the vibrating glass. The channel is two mirrored halves, whose backs are capped with hydrogen and face each other across a gap.", "check_against_measurements": {"summary": "Barriers for holes were compared with 18 photoemission values from three groups, mostly of simple oxides on GaN. A change of insulator within one group's values was 0.63 eV off, against 1.03 eV for predicting no change, but among the metal oxides alone it was hardly better than predicting no change. Barriers for electrons failed the same check (1.6 eV off, no better than no change), and oxynitrides, the interface's own dipole and the other properties are unchecked.", "properties": {"barrier for holes": {"bar": "missed, with an error in a change of 0.63 eV, where 0.5 was allowed and predicting no change gives 1.03", "least_change_taken_as_resolved": "0.65 eV"}}, "failed": {"barrier for electrons": "an error in a change of 1.63 eV, against a bar of 0.50 and 1.60 for predicting no change"}}, "known_limit": "Against 12 measured cases on GaN and SiC, ten of this method's conduction edges were within about 0.8 eV, as often high as low. MgO's was about 3 eV too low, and that of an oxide of Al and Ti 1.5 eV too high. So a change in the barrier for electrons between insulators was no better than predicting none.", "caveats": ["By our own rule, a cell is partly crystallised if its cations' strongest Bragg peak is over half a perfect crystal's. Glassy ones have 0.15 to 0.4 of it, and some lie between.", "The hybrid's gaps of these glasses can miss those of real films by about 2 eV either way. Silica's is 9.9 eV against a measured 8.9 (Afanas'ev and Stesmans, 2000), and MgO's barriers on GaN are 2.3 eV for holes and 0.1 for electrons, against a measured 1.2 and 2.8 (Supardan and colleagues, 2019)."], "against_photoemission": "This very pair wasn't compared. In the check's Ga₂O₃ on GaN, the insulator's conduction edge over the channel's valence edge is 0.38 eV below one group's measured value, and the barrier for holes is within 0.1 eV of one group's measured value. This design may miss by another amount.", "quench_ps": 13.8, "partly_crystallised": false, "strongest_bragg_peak_of_the_cations": 0.334, "barriers_ev": {"electrons": 0.76, "holes": 0.97}, "r2scan_gap_at_one_k_point_ev": 2.099, "largest_force_left_ev_angstrom": 0.056, "structure_from_learned_potential": {"lattice_angstrom": [[9.567, 5.524, 0.0], [-9.567, 5.524, 0.0], [0.0, 0.0, 46.782]], "sites_fractional": [["Ga", 0.9997, 0.5001, 0.5997], ["Ga", 0.1688, 0.8339, 0.5989], ["Ga", 1.0, 0.0003, 0.5988], ["Ga", 0.1672, 0.333, 0.5992], ["Ga", 0.3337, 0.6666, 0.6], ["Ga", 0.332, 0.166, 0.5989], ["Ga", 0.5011, 0.499, 0.5991], ["Ga", 0.6656, 0.8316, 0.5995], ["Ga", 0.5025, 0.9983, 0.6001], ["Ga", 0.6683, 0.3353, 0.5999], ["Ga", 0.8369, 0.6672, 0.5994], ["Ga", 0.8341, 0.167, 0.5993], ["N", 0.1673, 0.666, 0.5861], ["N", 0.3364, 0.0003, 0.5862], ["N", 0.1656, 0.1672, 0.5851], ["N", 0.3342, 0.5004, 0.5861], ["N", 0.4995, 0.8306, 0.5855], ["N", 0.5006, 0.3323, 0.5859], ["N", 0.6689, 0.6662, 0.5861], ["N", 0.8315, 0.9992, 0.5859], ["N", 0.6668, 0.1671, 0.5865], ["N", 0.8354, 0.501, 0.5854], ["N", 0.0026, 0.8344, 0.5856], ["N", 0.0005, 0.334, 0.586], ["Ga", 0.1668, 0.6663, 0.5443], ["Ga", 0.3342, 0.0003, 0.5444], ["Ga", 0.1664, 0.1668, 0.5439], ["Ga", 0.3333, 0.5001, 0.5444], ["Ga", 0.4998, 0.8327, 0.5442], ["Ga", 0.5004, 0.3334, 0.5443], ["Ga", 0.6672, 0.6668, 0.5444], ["Ga", 0.833, 0.9997, 0.5443], ["Ga", 0.6665, 0.1666, 0.5446], ["Ga", 0.8337, 0.5001, 0.5441], ["Ga", 0.0005, 0.8333, 0.5441], ["Ga", 0.9999, 0.3334, 0.5443], ["N", 0.0, 0.5, 0.5306], ["N", 0.1667, 0.8333, 0.5306], ["N", 0.0, 0.0, 0.5306], ["N", 0.1667, 0.3333, 0.5306], ["N", 0.3333, 0.6667, 0.5306], ["N", 0.3333, 0.1667, 0.5306], ["N", 0.5, 0.5, 0.5306], ["N", 0.6667, 0.8333, 0.5306], ["N", 0.5, 0.0, 0.5306], ["N", 0.6667, 0.3333, 0.5306], ["N", 0.8333, 0.6667, 0.5306], ["N", 0.8333, 0.1667, 0.5306], ["Ga", 0.0, 0.5, 0.4887], ["Ga", 0.1667, 0.8333, 0.4887], ["Ga", 0.0, 0.0, 0.4887], ["Ga", 0.1667, 0.3333, 0.4887], ["Ga", 0.3333, 0.6667, 0.4887], ["Ga", 0.3333, 0.1667, 0.4887], ["Ga", 0.5, 0.5, 0.4887], ["Ga", 0.6667, 0.8333, 0.4887], ["Ga", 0.5, 0.0, 0.4887], ["Ga", 0.6667, 0.3333, 0.4887], ["Ga", 0.8333, 0.6667, 0.4887], ["Ga", 0.8333, 0.1667, 0.4887], ["N", 0.1667, 0.6667, 0.475], ["N", 0.3333, 1.0, 0.475], ["N", 0.1667, 0.1667, 0.475], ["N", 0.3333, 0.5, 0.475], ["N", 0.5, 0.8333, 0.475], ["N", 0.5, 0.3333, 0.475], ["N", 0.6667, 0.6667, 0.475], ["N", 0.8333, 1.0, 0.475], ["N", 0.6667, 0.1667, 0.475], ["N", 0.8333, 0.5, 0.475], ["N", 0.0, 0.8333, 0.475], ["N", 1.0, 0.3333, 0.475], ["Ga", 0.1667, 0.6667, 0.4332], ["Ga", 0.3333, 1.0, 0.4332], ["Ga", 0.1667, 0.1667, 0.4332], ["Ga", 0.3333, 0.5, 0.4332], ["Ga", 0.5, 0.8333, 0.4332], ["Ga", 0.5, 0.3333, 0.4332], ["Ga", 0.6667, 0.6667, 0.4332], ["Ga", 0.8333, 1.0, 0.4332], ["Ga", 0.6667, 0.1667, 0.4332], ["Ga", 0.8333, 0.5, 0.4332], ["Ga", 0.0, 0.8333, 0.4332], ["Ga", 1.0, 0.3333, 0.4332], ["N", 0.0, 0.5, 0.4195], ["N", 0.1667, 0.8333, 0.4195], ["N", 0.0, 0.0, 0.4195], ["N", 0.1667, 0.3333, 0.4195], ["N", 0.3333, 0.6667, 0.4195], ["N", 0.3333, 0.1667, 0.4195], ["N", 0.5, 0.5, 0.4195], ["N", 0.6667, 0.8333, 0.4195], ["N", 0.5, 0.0, 0.4195], ["N", 0.6667, 0.3333, 0.4195], ["N", 0.8333, 0.6667, 0.4195], ["N", 0.8333, 0.1667, 0.4195], ["Ga", 0.0, 0.5, 0.3777], ["Ga", 0.1667, 0.8333, 0.3777], ["Ga", 0.0, 0.0, 0.3777], ["Ga", 0.1667, 0.3333, 0.3777], ["Ga", 0.3333, 0.6667, 0.3777], ["Ga", 0.3333, 0.1667, 0.3777], ["Ga", 0.5, 0.5, 0.3777], ["Ga", 0.6667, 0.8333, 0.3777], ["Ga", 0.5, 0.0, 0.3777], ["Ga", 0.6667, 0.3333, 0.3777], ["Ga", 0.8333, 0.6667, 0.3777], ["Ga", 0.8333, 0.1667, 0.3777], ["N", 0.1667, 0.6667, 0.364], ["N", 0.3333, 1.0, 0.364], ["N", 0.1667, 0.1667, 0.364], ["N", 0.3333, 0.5, 0.364], ["N", 0.5, 0.8333, 0.364], ["N", 0.5, 0.3333, 0.364], ["N", 0.6667, 0.6667, 0.364], ["N", 0.8333, 1.0, 0.364], ["N", 0.6667, 0.1667, 0.364], ["N", 0.8333, 0.5, 0.364], ["N", 0.0, 0.8333, 0.364], ["N", 1.0, 0.3333, 0.364], ["H", 0.3333, 1.0, 0.3422], ["H", 0.1667, 0.1667, 0.3422], ["H", 0.3333, 0.5, 0.3422], ["H", 0.5, 0.8333, 0.3422], ["H", 0.6667, 0.6667, 0.3422], ["H", 0.6667, 0.1667, 0.3422], ["H", 0.8333, 0.5, 0.3422], ["H", 0.0, 0.8333, 0.3422], ["H", 1.0, 0.3333, 0.3422], ["Ga", 0.0004, 0.4997, 0.0005], ["Ga", 0.1708, 0.8348, 0.002], ["Ga", 0.999, 0.9953, 0.9982], ["Ga", 0.1706, 0.3406, 0.9997], ["Ga", 0.3374, 0.6691, 0.0004], ["Ga", 0.34, 0.1683, 0.9979], ["Ga", 0.5021, 0.4973, 0.0006], ["Ga", 0.6647, 0.8359, 0.9995], ["Ga", 0.5016, 0.0035, 0.0037], ["Ga", 0.6722, 0.3353, 0.0018], ["Ga", 0.8365, 0.6661, 0.9996], ["Ga", 0.8387, 0.1694, 0.0002], ["N", 0.1697, 0.6661, 0.0135], ["N", 0.3335, 0.0042, 0.0151], ["N", 0.1688, 0.1677, 0.0102], ["N", 0.3384, 0.503, 0.014], ["N", 0.5011, 0.8342, 0.0148], ["N", 0.5014, 0.3317, 0.0141], ["N", 0.6682, 0.6688, 0.012], ["N", 0.835, 0.9994, 0.013], ["N", 0.673, 0.1687, 0.0144], ["N", 0.8364, 0.5026, 0.015], ["N", 0.0016, 0.8339, 0.0139], ["N", 0.0031, 0.334, 0.0144], ["Ga", 0.1671, 0.6662, 0.0555], ["Ga", 0.333, 0.001, 0.0562], ["Ga", 0.1671, 0.1666, 0.0541], ["Ga", 0.334, 0.5005, 0.0555], ["Ga", 0.5005, 0.8328, 0.0561], ["Ga", 0.4994, 0.3324, 0.0556], ["Ga", 0.6671, 0.667, 0.0548], ["Ga", 0.8339, 0.0001, 0.055], ["Ga", 0.6684, 0.1676, 0.056], ["Ga", 0.834, 0.5007, 0.0559], ["Ga", 0.9997, 0.8334, 0.0554], ["Ga", 0.0004, 0.3334, 0.0557], ["N", 0.0, 0.5, 0.0692], ["N", 0.1667, 0.8333, 0.0692], ["N", 0.0, 0.0, 0.0692], ["N", 0.1667, 0.3333, 0.0692], ["N", 0.3333, 0.6667, 0.0692], ["N", 0.3333, 0.1667, 0.0692], ["N", 0.5, 0.5, 0.0692], ["N", 0.6667, 0.8333, 0.0692], ["N", 0.5, 0.0, 0.0692], ["N", 0.6667, 0.3333, 0.0692], ["N", 0.8333, 0.6667, 0.0692], ["N", 0.8333, 0.1667, 0.0692], ["Ga", 0.0, 0.5, 0.111], ["Ga", 0.1667, 0.8333, 0.111], ["Ga", 0.0, 0.0, 0.111], ["Ga", 0.1667, 0.3333, 0.111], ["Ga", 0.3333, 0.6667, 0.111], ["Ga", 0.3333, 0.1667, 0.111], ["Ga", 0.5, 0.5, 0.111], ["Ga", 0.6667, 0.8333, 0.111], ["Ga", 0.5, 0.0, 0.111], ["Ga", 0.6667, 0.3333, 0.111], ["Ga", 0.8333, 0.6667, 0.111], ["Ga", 0.8333, 0.1667, 0.111], ["N", 0.1667, 0.6667, 0.1247], ["N", 0.3333, 1.0, 0.1247], ["N", 0.1667, 0.1667, 0.1247], ["N", 0.3333, 0.5, 0.1247], ["N", 0.5, 0.8333, 0.1247], ["N", 0.5, 0.3333, 0.1247], ["N", 0.6667, 0.6667, 0.1247], ["N", 0.8333, 1.0, 0.1247], ["N", 0.6667, 0.1667, 0.1247], ["N", 0.8333, 0.5, 0.1247], ["N", 0.0, 0.8333, 0.1247], ["N", 1.0, 0.3333, 0.1247], ["Ga", 0.1667, 0.6667, 0.1665], ["Ga", 0.3333, 1.0, 0.1665], ["Ga", 0.1667, 0.1667, 0.1665], ["Ga", 0.3333, 0.5, 0.1665], ["Ga", 0.5, 0.8333, 0.1665], ["Ga", 0.5, 0.3333, 0.1665], ["Ga", 0.6667, 0.6667, 0.1665], ["Ga", 0.8333, 1.0, 0.1665], ["Ga", 0.6667, 0.1667, 0.1665], ["Ga", 0.8333, 0.5, 0.1665], ["Ga", 0.0, 0.8333, 0.1665], ["Ga", 1.0, 0.3333, 0.1665], ["N", 0.0, 0.5, 0.1802], ["N", 0.1667, 0.8333, 0.1802], ["N", 0.0, 0.0, 0.1802], ["N", 0.1667, 0.3333, 0.1802], ["N", 0.3333, 0.6667, 0.1802], ["N", 0.3333, 0.1667, 0.1802], ["N", 0.5, 0.5, 0.1802], ["N", 0.6667, 0.8333, 0.1802], ["N", 0.5, 0.0, 0.1802], ["N", 0.6667, 0.3333, 0.1802], ["N", 0.8333, 0.6667, 0.1802], ["N", 0.8333, 0.1667, 0.1802], ["Ga", 0.0, 0.5, 0.2221], ["Ga", 0.1667, 0.8333, 0.2221], ["Ga", 0.0, 0.0, 0.2221], ["Ga", 0.1667, 0.3333, 0.2221], ["Ga", 0.3333, 0.6667, 0.2221], ["Ga", 0.3333, 0.1667, 0.2221], ["Ga", 0.5, 0.5, 0.2221], ["Ga", 0.6667, 0.8333, 0.2221], ["Ga", 0.5, 0.0, 0.2221], ["Ga", 0.6667, 0.3333, 0.2221], ["Ga", 0.8333, 0.6667, 0.2221], ["Ga", 0.8333, 0.1667, 0.2221], ["N", 0.1667, 0.6667, 0.2357], ["N", 0.3333, 1.0, 0.2357], ["N", 0.1667, 0.1667, 0.2357], ["N", 0.3333, 0.5, 0.2357], ["N", 0.5, 0.8333, 0.2357], ["N", 0.5, 0.3333, 0.2357], ["N", 0.6667, 0.6667, 0.2357], ["N", 0.8333, 1.0, 0.2357], ["N", 0.6667, 0.1667, 0.2357], ["N", 0.8333, 0.5, 0.2357], ["N", 0.0, 0.8333, 0.2357], ["N", 1.0, 0.3333, 0.2357], ["H", 0.3333, 1.0, 0.2576], ["H", 0.1667, 0.1667, 0.2576], ["H", 0.3333, 0.5, 0.2576], ["H", 0.5, 0.8333, 0.2576], ["H", 0.6667, 0.6667, 0.2576], ["H", 0.6667, 0.1667, 0.2576], ["H", 0.8333, 0.5, 0.2576], ["H", 0.0, 0.8333, 0.2576], ["H", 1.0, 0.3333, 0.2576], ["O", 0.1271, 0.7886, 0.7388], ["Ga", 0.0212, 0.3278, 0.7267], ["Ga", 0.4796, 0.3171, 0.7439], ["O", 0.9789, 0.4763, 0.7279], ["O", 0.065, 0.0941, 0.8756], ["O", 0.7811, 0.3591, 0.8227], ["O", 0.1647, 0.3366, 0.6392], ["O", 0.9833, 0.6547, 0.9166], ["O", 0.5079, 0.9689, 0.6387], ["O", 0.032, 0.8796, 0.8232], ["O", 0.8967, 0.2216, 0.8629], ["O", 0.8671, 0.7992, 0.8766], ["O", 0.7859, 0.563, 0.7475], ["Sr", 0.5261, 0.1845, 0.8154], ["O", 0.1809, 0.3974, 0.9616], ["O", 0.6732, 0.66, 0.6789], ["Ga", 0.4781, 0.7026, 0.7839], ["O", 0.5912, 0.0289, 0.8478], ["O", 0.5044, 0.8262, 0.6833], ["Ga", 0.3442, 0.8454, 0.6606], ["Ga", 0.0049, 0.3408, 0.9414], ["O", 0.9926, 0.997, 0.6379], ["O", 0.0861, 0.4563, 0.827], ["Ga", 0.9127, 0.3069, 0.8277], ["O", 0.0915, 0.1082, 0.7801], ["Ga", 0.9727, 0.1757, 0.7753], ["Ga", 0.9958, 0.1592, 0.6616], ["O", 0.6694, 0.1621, 0.6805], ["O", 0.9736, 0.4722, 0.9621], ["O", 0.338, 0.9975, 0.681], ["O", 0.8378, 0.172, 0.6392], ["Ga", 0.3164, 0.551, 0.8773], ["O", 0.0031, 0.5023, 0.64], ["Ga", 0.6696, 0.0005, 0.6634], ["O", 0.3342, 0.1394, 0.732], ["O", 0.8405, 0.1483, 0.8032], ["Ga", 0.794, 0.4438, 0.7216], ["Ga", 0.1627, 0.4941, 0.6603], ["O", 0.7923, 0.9209, 0.8409], ["O", 0.4908, 0.3265, 0.6804], ["Ga", 0.2015, 0.7782, 0.8012], ["O", 0.6942, 0.361, 0.6387], ["O", 0.7797, 0.9944, 0.907], ["O", 0.5409, 0.8639, 0.8056], ["Ga", 0.3445, 0.4902, 0.72], ["O", 0.8706, 0.1703, 0.9605], ["Ga", 0.8373, 0.8317, 0.6628], ["O", 0.2607, 0.9592, 0.7851], ["Ga", 0.3368, 0.2739, 0.8586], ["O", 0.1571, 0.6667, 0.6811], ["Sr", 0.0535, 0.0434, 0.7259], ["O", 0.6748, 0.3504, 0.9631], ["Ga", 0.6807, 0.6701, 0.7504], ["O", 0.0577, 0.3669, 0.7707], ["O", 0.3079, 0.1615, 0.6374], ["O", 0.6609, 0.8224, 0.6393], ["O", 0.1785, 0.8483, 0.9629], ["Ga", 0.8239, 0.3256, 0.6613], ["O", 0.0085, 0.6578, 0.7932], ["Ga", 0.4745, 0.8166, 0.7231], ["O", 0.856, 0.6606, 0.9605], ["O", 0.1878, 0.3286, 0.7254], ["Ga", 0.8303, 0.49, 0.9396], ["O", 0.758, 0.6084, 0.8293], ["Ga", 0.0165, 0.8054, 0.9416], ["Ga", 0.3027, 0.9694, 0.7458], ["O", 0.8853, 0.3718, 0.9137], ["O", 0.2816, 0.683, 0.7845], ["O", 0.3703, 0.1705, 0.9567], ["Ga", 0.5148, 0.4763, 0.805], ["Sr", 0.684, 0.1502, 0.8946], ["O", 0.8236, 0.4926, 0.6828], ["Ga", 0.9529, 0.7167, 0.7605], ["O", 0.6611, 0.4292, 0.9144], ["O", 0.2777, 0.8312, 0.8369], ["O", 0.1607, 0.968, 0.9192], ["O", 0.1577, 0.1571, 0.6788], ["Ga", 0.5053, 0.1667, 0.6935], ["O", 0.0002, 0.3307, 0.6817], ["Ga", 0.7053, 0.9977, 0.8222], ["Ga", 0.1622, 0.0403, 0.8059], ["Ga", 0.3524, 0.5156, 0.9439], ["O", 0.6584, 0.8718, 0.9595], ["O", 0.4498, 0.6971, 0.8581], ["O", 0.4987, 0.3305, 0.7827], ["Ga", 0.1892, 0.4914, 0.7948], ["O", 0.5034, 0.4949, 0.7344], ["Sr", 0.6372, 0.5777, 0.8801], ["Ga", 0.9999, 0.533, 0.8911], ["O", 0.2411, 0.371, 0.8607], ["Ga", 0.4439, 0.8405, 0.8415], ["O", 0.474, 0.4636, 0.9611], ["O", 0.6245, 0.6527, 0.7889], ["Ga", 0.1427, 0.6458, 0.7209], ["O", 0.8709, 0.8213, 0.7523], ["O", 0.5029, 0.4032, 0.8416], ["O", 0.3268, 0.6631, 0.6404], ["Ga", 0.8747, 0.9697, 0.8778], ["O", 0.3743, 0.6818, 0.9604], ["O", 0.3055, 0.6385, 0.7261], ["Ga", 0.0034, 0.6787, 0.6613], ["O", 0.4213, 0.5532, 0.9084], ["O", 0.8497, 0.6729, 0.6391], ["O", 0.3442, 0.4993, 0.6793], ["Ga", 0.1712, 0.1385, 0.9102], ["Ga", 0.6557, 0.4859, 0.6629], ["O", 0.9836, 0.6083, 0.8583], ["O", 0.8331, 0.9953, 0.679], ["Ga", 0.8345, 0.0002, 0.944], ["Ga", 0.3288, 0.3154, 0.6618], ["O", 0.4512, 0.9575, 0.7348], ["Ga", 0.3301, 0.9898, 0.9411], ["O", 0.6173, 0.2886, 0.7259], ["O", 0.0092, 0.8436, 0.6798], ["O", 0.4258, 0.9292, 0.915], ["Ga", 0.5242, 0.3423, 0.9418], ["O", 0.9072, 0.1453, 0.7384], ["O", 0.1413, 0.4912, 0.8928], ["O", 0.5681, 0.7628, 0.7472], ["O", 0.1753, 0.8346, 0.639], ["O", 0.2902, 0.1243, 0.8349], ["Ga", 0.0687, 0.2856, 0.879], ["Ga", 0.5128, 0.6616, 0.6616], ["Ga", 0.8864, 0.5502, 0.8246], ["Sr", 0.1255, 0.8643, 0.87], ["O", 0.4996, 0.4943, 0.6387], ["O", 0.3532, 0.2386, 0.8975], ["O", 0.964, 0.9539, 0.9581], ["O", 0.4794, 0.9948, 0.9654], ["Ga", 0.8529, 0.7934, 0.8349], ["Ga", 0.1756, 0.004, 0.6612], ["O", 0.071, 0.2368, 0.9179], ["Ga", 0.4909, 0.8591, 0.9444], ["O", 0.3661, 0.5119, 0.796]]}, "structure_after_r2scan": {"lattice_angstrom": [[9.567, 5.524, 0.0], [-9.567, 5.524, 0.0], [0.0, 0.0, 46.782]], "sites_fractional": [["Ga", 0.9981, 0.4992, 0.5997], ["Ga", 0.1673, 0.8335, 0.5991], ["Ga", 0.9981, 0.9994, 0.5988], ["Ga", 0.1656, 0.3321, 0.5992], ["Ga", 0.3322, 0.6659, 0.6001], ["Ga", 0.3305, 0.1651, 0.5992], ["Ga", 0.4999, 0.4989, 0.599], ["Ga", 0.6642, 0.831, 0.5996], ["Ga", 0.5009, 0.9974, 0.6001], ["Ga", 0.667, 0.3344, 0.5999], ["Ga", 0.8353, 0.6662, 0.5994], ["Ga", 0.8327, 0.166, 0.5991], ["N", 0.1659, 0.6656, 0.5863], ["N", 0.335, 0.9996, 0.5863], ["N", 0.164, 0.1664, 0.5851], ["N", 0.3327, 0.4999, 0.5862], ["N", 0.498, 0.8298, 0.5856], ["N", 0.4991, 0.3317, 0.5861], ["N", 0.668, 0.666, 0.5861], ["N", 0.83, 0.9983, 0.5858], ["N", 0.6654, 0.1662, 0.5865], ["N", 0.8342, 0.5004, 0.5854], ["N", 0.0012, 0.8336, 0.5858], ["N", 0.9993, 0.3335, 0.586], ["Ga", 0.1667, 0.6664, 0.5445], ["Ga", 0.3339, 0.0001, 0.5445], ["Ga", 0.1663, 0.1668, 0.544], ["Ga", 0.3332, 0.5002, 0.5444], ["Ga", 0.4997, 0.8327, 0.5443], ["Ga", 0.5001, 0.3331, 0.5444], ["Ga", 0.6672, 0.6668, 0.5444], ["Ga", 0.8327, 0.9997, 0.5442], ["Ga", 0.6663, 0.1666, 0.5446], ["Ga", 0.8336, 0.5002, 0.5442], ["Ga", 0.0002, 0.8333, 0.5442], ["Ga", 0.0, 0.3335, 0.5443], ["N", 0.0, 0.5, 0.5306], ["N", 0.1667, 0.8333, 0.5306], ["N", 0.0, 0.0, 0.5306], ["N", 0.1667, 0.3333, 0.5306], ["N", 0.3333, 0.6667, 0.5306], ["N", 0.3333, 0.1667, 0.5306], ["N", 0.5, 0.5, 0.5306], ["N", 0.6667, 0.8333, 0.5306], ["N", 0.5, 0.0, 0.5306], ["N", 0.6667, 0.3333, 0.5306], ["N", 0.8333, 0.6667, 0.5306], ["N", 0.8333, 0.1667, 0.5306], ["Ga", 0.0, 0.5, 0.4887], ["Ga", 0.1667, 0.8333, 0.4887], ["Ga", 0.0, 0.0, 0.4887], ["Ga", 0.1667, 0.3333, 0.4887], ["Ga", 0.3333, 0.6667, 0.4887], ["Ga", 0.3333, 0.1667, 0.4887], ["Ga", 0.5, 0.5, 0.4887], ["Ga", 0.6667, 0.8333, 0.4887], ["Ga", 0.5, 0.0, 0.4887], ["Ga", 0.6667, 0.3333, 0.4887], ["Ga", 0.8333, 0.6667, 0.4887], ["Ga", 0.8333, 0.1667, 0.4887], ["N", 0.1667, 0.6667, 0.475], ["N", 0.3333, 1.0, 0.475], ["N", 0.1667, 0.1667, 0.475], ["N", 0.3333, 0.5, 0.475], ["N", 0.5, 0.8333, 0.475], ["N", 0.5, 0.3333, 0.475], ["N", 0.6667, 0.6667, 0.475], ["N", 0.8333, 1.0, 0.475], ["N", 0.6667, 0.1667, 0.475], ["N", 0.8333, 0.5, 0.475], ["N", 0.0, 0.8333, 0.475], ["N", 1.0, 0.3333, 0.475], ["Ga", 0.1667, 0.6667, 0.4332], ["Ga", 0.3333, 1.0, 0.4332], ["Ga", 0.1667, 0.1667, 0.4332], ["Ga", 0.3333, 0.5, 0.4332], ["Ga", 0.5, 0.8333, 0.4332], ["Ga", 0.5, 0.3333, 0.4332], ["Ga", 0.6667, 0.6667, 0.4332], ["Ga", 0.8333, 1.0, 0.4332], ["Ga", 0.6667, 0.1667, 0.4332], ["Ga", 0.8333, 0.5, 0.4332], ["Ga", 0.0, 0.8333, 0.4332], ["Ga", 1.0, 0.3333, 0.4332], ["N", 0.0, 0.5, 0.4195], ["N", 0.1667, 0.8333, 0.4195], ["N", 0.0, 0.0, 0.4195], ["N", 0.1667, 0.3333, 0.4195], ["N", 0.3333, 0.6667, 0.4195], ["N", 0.3333, 0.1667, 0.4195], ["N", 0.5, 0.5, 0.4195], ["N", 0.6667, 0.8333, 0.4195], ["N", 0.5, 0.0, 0.4195], ["N", 0.6667, 0.3333, 0.4195], ["N", 0.8333, 0.6667, 0.4195], ["N", 0.8333, 0.1667, 0.4195], ["Ga", 0.0, 0.5, 0.3777], ["Ga", 0.1667, 0.8333, 0.3777], ["Ga", 0.0, 0.0, 0.3777], ["Ga", 0.1667, 0.3333, 0.3777], ["Ga", 0.3333, 0.6667, 0.3777], ["Ga", 0.3333, 0.1667, 0.3777], ["Ga", 0.5, 0.5, 0.3777], ["Ga", 0.6667, 0.8333, 0.3777], ["Ga", 0.5, 0.0, 0.3777], ["Ga", 0.6667, 0.3333, 0.3777], ["Ga", 0.8333, 0.6667, 0.3777], ["Ga", 0.8333, 0.1667, 0.3777], ["N", 0.1667, 0.6667, 0.364], ["N", 0.3333, 1.0, 0.364], ["N", 0.1667, 0.1667, 0.364], ["N", 0.3333, 0.5, 0.364], ["N", 0.5, 0.8333, 0.364], ["N", 0.5, 0.3333, 0.364], ["N", 0.6667, 0.6667, 0.364], ["N", 0.8333, 1.0, 0.364], ["N", 0.6667, 0.1667, 0.364], ["N", 0.8333, 0.5, 0.364], ["N", 0.0, 0.8333, 0.364], ["N", 1.0, 0.3333, 0.364], ["H", 0.3333, 1.0, 0.3422], ["H", 0.1667, 0.1667, 0.3422], ["H", 0.3333, 0.5, 0.3422], ["H", 0.5, 0.8333, 0.3422], ["H", 0.6667, 0.6667, 0.3422], ["H", 0.6667, 0.1667, 0.3422], ["H", 0.8333, 0.5, 0.3422], ["H", 0.0, 0.8333, 0.3422], ["H", 1.0, 0.3333, 0.3422], ["Ga", 0.9979, 0.499, 0.0004], ["Ga", 0.1687, 0.8345, 0.002], ["Ga", 0.9966, 0.9949, 0.9981], ["Ga", 0.1681, 0.34, 0.9996], ["Ga", 0.3354, 0.6688, 0.0004], ["Ga", 0.3379, 0.1679, 0.9979], ["Ga", 0.4995, 0.4967, 0.0005], ["Ga", 0.6627, 0.8358, 0.9994], ["Ga", 0.4994, 0.0031, 0.0036], ["Ga", 0.67, 0.3354, 0.0017], ["Ga", 0.8344, 0.6658, 0.9997], ["Ga", 0.8367, 0.1689, 0.0004], ["N", 0.1677, 0.6657, 0.0135], ["N", 0.3318, 0.004, 0.0151], ["N", 0.1668, 0.1673, 0.0103], ["N", 0.3361, 0.5025, 0.0141], ["N", 0.4995, 0.8341, 0.0149], ["N", 0.4992, 0.3315, 0.0142], ["N", 0.6661, 0.6684, 0.012], ["N", 0.8333, 0.999, 0.0132], ["N", 0.6709, 0.1686, 0.0142], ["N", 0.8345, 0.5025, 0.0151], ["N", 0.9998, 0.8338, 0.0139], ["N", 0.0013, 0.3338, 0.0145], ["Ga", 0.1668, 0.6661, 0.0554], ["Ga", 0.3328, 0.0012, 0.0561], ["Ga", 0.1668, 0.1665, 0.054], ["Ga", 0.3337, 0.5004, 0.0555], ["Ga", 0.5, 0.8328, 0.056], ["Ga", 0.4993, 0.3326, 0.0556], ["Ga", 0.6668, 0.6671, 0.0547], ["Ga", 0.8335, 0.9998, 0.055], ["Ga", 0.6681, 0.1675, 0.0558], ["Ga", 0.8338, 0.5007, 0.0559], ["Ga", 0.9995, 0.8335, 0.0554], ["Ga", 0.0002, 0.3335, 0.0556], ["N", 0.0, 0.5, 0.0692], ["N", 0.1667, 0.8333, 0.0692], ["N", 0.0, 0.0, 0.0692], ["N", 0.1667, 0.3333, 0.0692], ["N", 0.3333, 0.6667, 0.0692], ["N", 0.3333, 0.1667, 0.0692], ["N", 0.5, 0.5, 0.0692], ["N", 0.6667, 0.8333, 0.0692], ["N", 0.5, 0.0, 0.0692], ["N", 0.6667, 0.3333, 0.0692], ["N", 0.8333, 0.6667, 0.0692], ["N", 0.8333, 0.1667, 0.0692], ["Ga", 0.0, 0.5, 0.111], ["Ga", 0.1667, 0.8333, 0.111], ["Ga", 0.0, 0.0, 0.111], ["Ga", 0.1667, 0.3333, 0.111], ["Ga", 0.3333, 0.6667, 0.111], ["Ga", 0.3333, 0.1667, 0.111], ["Ga", 0.5, 0.5, 0.111], ["Ga", 0.6667, 0.8333, 0.111], ["Ga", 0.5, 0.0, 0.111], ["Ga", 0.6667, 0.3333, 0.111], ["Ga", 0.8333, 0.6667, 0.111], ["Ga", 0.8333, 0.1667, 0.111], ["N", 0.1667, 0.6667, 0.1247], ["N", 0.3333, 1.0, 0.1247], ["N", 0.1667, 0.1667, 0.1247], ["N", 0.3333, 0.5, 0.1247], ["N", 0.5, 0.8333, 0.1247], ["N", 0.5, 0.3333, 0.1247], ["N", 0.6667, 0.6667, 0.1247], ["N", 0.8333, 1.0, 0.1247], ["N", 0.6667, 0.1667, 0.1247], ["N", 0.8333, 0.5, 0.1247], ["N", 0.0, 0.8333, 0.1247], ["N", 1.0, 0.3333, 0.1247], ["Ga", 0.1667, 0.6667, 0.1665], ["Ga", 0.3333, 1.0, 0.1665], ["Ga", 0.1667, 0.1667, 0.1665], ["Ga", 0.3333, 0.5, 0.1665], ["Ga", 0.5, 0.8333, 0.1665], ["Ga", 0.5, 0.3333, 0.1665], ["Ga", 0.6667, 0.6667, 0.1665], ["Ga", 0.8333, 1.0, 0.1665], ["Ga", 0.6667, 0.1667, 0.1665], ["Ga", 0.8333, 0.5, 0.1665], ["Ga", 0.0, 0.8333, 0.1665], ["Ga", 1.0, 0.3333, 0.1665], ["N", 0.0, 0.5, 0.1802], ["N", 0.1667, 0.8333, 0.1802], ["N", 0.0, 0.0, 0.1802], ["N", 0.1667, 0.3333, 0.1802], ["N", 0.3333, 0.6667, 0.1802], ["N", 0.3333, 0.1667, 0.1802], ["N", 0.5, 0.5, 0.1802], ["N", 0.6667, 0.8333, 0.1802], ["N", 0.5, 0.0, 0.1802], ["N", 0.6667, 0.3333, 0.1802], ["N", 0.8333, 0.6667, 0.1802], ["N", 0.8333, 0.1667, 0.1802], ["Ga", 0.0, 0.5, 0.2221], ["Ga", 0.1667, 0.8333, 0.2221], ["Ga", 0.0, 0.0, 0.2221], ["Ga", 0.1667, 0.3333, 0.2221], ["Ga", 0.3333, 0.6667, 0.2221], ["Ga", 0.3333, 0.1667, 0.2221], ["Ga", 0.5, 0.5, 0.2221], ["Ga", 0.6667, 0.8333, 0.2221], ["Ga", 0.5, 0.0, 0.2221], ["Ga", 0.6667, 0.3333, 0.2221], ["Ga", 0.8333, 0.6667, 0.2221], ["Ga", 0.8333, 0.1667, 0.2221], ["N", 0.1667, 0.6667, 0.2357], ["N", 0.3333, 1.0, 0.2357], ["N", 0.1667, 0.1667, 0.2357], ["N", 0.3333, 0.5, 0.2357], ["N", 0.5, 0.8333, 0.2357], ["N", 0.5, 0.3333, 0.2357], ["N", 0.6667, 0.6667, 0.2357], ["N", 0.8333, 1.0, 0.2357], ["N", 0.6667, 0.1667, 0.2357], ["N", 0.8333, 0.5, 0.2357], ["N", 0.0, 0.8333, 0.2357], ["N", 1.0, 0.3333, 0.2357], ["H", 0.3333, 1.0, 0.2576], ["H", 0.1667, 0.1667, 0.2576], ["H", 0.3333, 0.5, 0.2576], ["H", 0.5, 0.8333, 0.2576], ["H", 0.6667, 0.6667, 0.2576], ["H", 0.6667, 0.1667, 0.2576], ["H", 0.8333, 0.5, 0.2576], ["H", 0.0, 0.8333, 0.2576], ["H", 1.0, 0.3333, 0.2576], ["O", 0.115, 0.7816, 0.7392], ["Ga", 0.0109, 0.3236, 0.7278], ["Ga", 0.4652, 0.3062, 0.7441], ["O", 0.9667, 0.4698, 0.7277], ["O", 0.0559, 0.0908, 0.8759], ["O", 0.7672, 0.3548, 0.825], ["O", 0.1614, 0.3349, 0.6393], ["O", 0.9779, 0.6535, 0.9167], ["O", 0.5038, 0.9678, 0.6388], ["O", 0.0222, 0.8734, 0.8237], ["O", 0.8862, 0.2154, 0.8636], ["O", 0.857, 0.7968, 0.8772], ["O", 0.774, 0.5556, 0.7473], ["Sr", 0.5139, 0.1794, 0.8166], ["O", 0.175, 0.3963, 0.9616], ["O", 0.6676, 0.6597, 0.679], ["Ga", 0.466, 0.6943, 0.7839], ["O", 0.5797, 0.0228, 0.8478], ["O", 0.4969, 0.8239, 0.6835], ["Ga", 0.3409, 0.8443, 0.6609], ["Ga", 0.9983, 0.3396, 0.9414], ["O", 0.9874, 0.9948, 0.638], ["O", 0.0726, 0.4485, 0.8276], ["Ga", 0.8983, 0.301, 0.8285], ["O", 0.0777, 0.1035, 0.7814], ["Ga", 0.9597, 0.1713, 0.7761], ["Ga", 0.9905, 0.1572, 0.6616], ["O", 0.668, 0.1619, 0.6799], ["O", 0.9668, 0.4698, 0.9623], ["O", 0.3359, 0.9989, 0.6807], ["O", 0.8355, 0.1699, 0.639], ["Ga", 0.306, 0.5471, 0.8776], ["O", 0.9991, 0.4994, 0.6401], ["Ga", 0.6656, 0.9981, 0.6634], ["O", 0.3138, 0.1309, 0.7341], ["O", 0.8255, 0.1457, 0.8033], ["Ga", 0.7813, 0.4364, 0.7216], ["Ga", 0.1581, 0.4917, 0.6606], ["O", 0.7851, 0.9202, 0.8409], ["O", 0.4863, 0.3252, 0.6792], ["Ga", 0.1881, 0.7712, 0.8016], ["O", 0.6917, 0.3599, 0.6385], ["O", 0.7705, 0.9927, 0.9074], ["O", 0.5302, 0.8554, 0.8057], ["Ga", 0.334, 0.4838, 0.7203], ["O", 0.8666, 0.1697, 0.9609], ["Ga", 0.8315, 0.8303, 0.6629], ["O", 0.2481, 0.9524, 0.7858], ["Ga", 0.3261, 0.2697, 0.8589], ["O", 0.1512, 0.6651, 0.6814], ["Sr", 0.044, 0.0401, 0.7267], ["O", 0.6685, 0.3509, 0.9632], ["Ga", 0.6687, 0.6615, 0.7503], ["O", 0.0467, 0.3626, 0.771], ["O", 0.3012, 0.1594, 0.6375], ["O", 0.657, 0.8224, 0.6394], ["O", 0.1733, 0.8472, 0.963], ["Ga", 0.8241, 0.3268, 0.6611], ["O", 0.995, 0.6502, 0.7936], ["Ga", 0.4618, 0.8088, 0.7233], ["O", 0.8521, 0.6599, 0.9607], ["O", 0.1762, 0.3235, 0.7254], ["Ga", 0.8238, 0.489, 0.9396], ["O", 0.7469, 0.606, 0.83], ["Ga", 0.0113, 0.8038, 0.9416], ["Ga", 0.2911, 0.963, 0.7466], ["O", 0.8757, 0.3686, 0.914], ["O", 0.2694, 0.6764, 0.7851], ["O", 0.3664, 0.1688, 0.9569], ["Ga", 0.501, 0.4673, 0.8048], ["Sr", 0.6744, 0.1469, 0.894], ["O", 0.8169, 0.4906, 0.683], ["Ga", 0.9406, 0.7091, 0.7606], ["O", 0.6543, 0.4298, 0.9144], ["O", 0.2668, 0.8252, 0.8372], ["O", 0.1542, 0.9663, 0.9195], ["O", 0.152, 0.1548, 0.6792], ["Ga", 0.5051, 0.1683, 0.691], ["O", 0.9952, 0.3293, 0.6814], ["Ga", 0.6934, 0.9918, 0.822], ["Ga", 0.1509, 0.0344, 0.8064], ["Ga", 0.3459, 0.5138, 0.944], ["O", 0.6545, 0.8723, 0.9598], ["O", 0.4394, 0.692, 0.8583], ["O", 0.4916, 0.3243, 0.7826], ["Ga", 0.177, 0.4855, 0.7957], ["O", 0.4912, 0.485, 0.7342], ["Sr", 0.6262, 0.5744, 0.8797], ["Ga", 0.9905, 0.5293, 0.8912], ["O", 0.2318, 0.3678, 0.8611], ["Ga", 0.433, 0.8344, 0.8414], ["O", 0.4668, 0.4612, 0.9612], ["O", 0.6118, 0.6435, 0.7887], ["Ga", 0.1312, 0.6399, 0.7212], ["O", 0.8586, 0.8136, 0.7524], ["O", 0.4916, 0.3963, 0.8415], ["O", 0.3237, 0.6614, 0.6407], ["Ga", 0.8649, 0.9675, 0.878], ["O", 0.3711, 0.681, 0.9605], ["O", 0.2931, 0.631, 0.726], ["Ga", 0.9995, 0.6783, 0.6617], ["O", 0.4128, 0.5511, 0.9085], ["O", 0.8448, 0.67, 0.6392], ["O", 0.3373, 0.496, 0.6794], ["Ga", 0.162, 0.1349, 0.9104], ["Ga", 0.6533, 0.487, 0.6625], ["O", 0.9739, 0.6054, 0.8587], ["O", 0.8281, 0.9936, 0.6791], ["Ga", 0.8301, 0.0009, 0.9439], ["Ga", 0.3214, 0.3132, 0.6618], ["O", 0.4373, 0.9478, 0.7355], ["Ga", 0.3244, 0.9879, 0.9412], ["O", 0.6034, 0.2802, 0.7249], ["O", 0.0036, 0.8413, 0.6798], ["O", 0.4193, 0.9264, 0.915], ["Ga", 0.5179, 0.3415, 0.9417], ["O", 0.8959, 0.1407, 0.7389], ["O", 0.1318, 0.4875, 0.8935], ["O", 0.5553, 0.7534, 0.747], ["O", 0.1716, 0.8335, 0.6393], ["O", 0.2778, 0.1184, 0.8356], ["Ga", 0.0592, 0.2812, 0.8793], ["Ga", 0.5063, 0.659, 0.6616], ["Ga", 0.8739, 0.5464, 0.8254], ["Sr", 0.1172, 0.8608, 0.8702], ["O", 0.4975, 0.4965, 0.6386], ["O", 0.3441, 0.2364, 0.8978], ["O", 0.9586, 0.9532, 0.9583], ["O", 0.4738, 0.9918, 0.9654], ["Ga", 0.8436, 0.7908, 0.8355], ["Ga", 0.1705, 0.0026, 0.6616], ["O", 0.0619, 0.2326, 0.9183], ["Ga", 0.4866, 0.8577, 0.9442], ["O", 0.3527, 0.5032, 0.7963]]}, "definitions": "The barrier for holes is the channel's valence edge less the insulator's, and that for electrons is the insulator's conduction edge less the channel's. By our own rule, the glass's valence edge passes over one filled level for every 20 anions, which in oxides usually puts it 0.2 to 0.7 eV under the highest, and with nitrogen can put it further. Its conduction edge passes over up to as many empty levels that are spread over fewer than ten atoms.", "run_times": ["r²SCAN and HSE06 on the channel's crystal (4 atoms): 11 s on 16 vCPUs (Intel Xeon).", "melt, quench and vibrations of the glass with PET-MAD, 6 runs (120 atoms): 3,302 to 3,759 s each on 4 vCPUs (AMD EPYC).", "r²SCAN relaxation of the glass in the DFT code, 6 runs (120 atoms): 122 to 417 s each on 16 vCPUs (AMD EPYC, Intel Xeon).", "levels of the glass in the DFT code, once with HSE06 and twice with dielectric-dependent PBE0, 6 runs (120 atoms): 398 to 7,417 s each on 16 vCPUs (AMD EPYC, Intel Xeon).", "melt and quench of the insulator on the channel with PET-MAD, 10 runs (302 atoms): 1,007 to 2,652 s each on 16 vCPUs (AMD EPYC, Intel Xeon).", "r²SCAN relaxation of the stack in the DFT code, 10 runs (392 atoms): 296 to 719 s each on 16 vCPUs (AMD EPYC, Intel Xeon)."]}